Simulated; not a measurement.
{"formula": "Zn3BeO4", "space_group": "Pmn2_1", "property": "effective masses", "method": {"name": "r²SCAN without spin–orbit coupling or phonons, as the bare bands' conductivity masses, averaged over each edge's carriers at 300 K", "program": "The DFT code and BoltzTraP2 26.3.1", "known_error": "In our tests against HSE06 with spin–orbit coupling, r²SCAN's mean masses were 8% off for the electrons of 12 semiconductors and 13% off for the holes of nine, which were mostly too light."}, "notes": ["A carrier's mass is the harmonic mean over directions.", "The distance to the next band is the least at one k-point, among the states within 0.1 eV of the edge.", "The remaining notes are on the crystal's structure and ground state.", "The gap of an oxide of Zn, Cd, In or tetravalent Sn in r²SCAN is often half the real one."], "caution": "The crystal's structure or ground state is in some doubt; see the notes after the results.", "values": {"electron_mass_mₑ": 0.31, "electron_masses_by_direction_mₑ": {"along c": 0.3, "along a": 0.3, "along b": 0.31}, "electron_density_of_states_mass_mₑ": 0.3, "effective_density_of_conduction_states_at_300_K_per_cm3": 4.1e+18, "conduction_bottom_at": "Γ", "distance_to_the_next_conduction_band_eV": 3.76, "hole_mass_mₑ": 1.8, "hole_masses_by_direction_mₑ": {"along a": 1.1, "along b": 2.4, "along c": 3.2}, "hole_density_of_states_mass_mₑ": 2.0, "effective_density_of_valence_states_at_300_K_per_cm3": 7.2e+19, "valence_top_at": "Γ", "distance_to_the_next_valence_band_eV": 0.0}, "structure": {"cell": {"a": 6.163, "b": 5.35, "c": 5.011}, "sites": [["Zn", "2a", 0, 0.1536, 0], ["Zn", "4b", 0.2476, 0.3283, 0.4978], ["Be", "2a", 0, 0.8273, 0.4965], ["O", "2a", 0, 0.1199, 0.6065], ["O", "2a", 0, 0.8229, 0.1689], ["O", "4b", 0.223, 0.6817, 0.6047]], "relaxed_in": "r²SCAN", "starting_structure": "a calculated one from the Alexandria database"}, "ground_state": {"method": "r²SCAN", "program": "dft", "energy_above_hull_meV_per_atom": 23, "magnetic_order": "none"}, "notes_on_the_results": {"notes": ["The remaining notes are on the crystal's structure and ground state.", "Learned potentials relaxed some other structures of this formula and put them higher, and DFT didn't calculate them, so one may still be lower."]}, "run_times": {"this_property": ["r²SCAN single point with band energies (16 atoms, 72 k-points, bands at 63 k-points): 20 s on 4 vCPUs (AMD EPYC).", "r²SCAN single point with band energies, 5 runs (16 atoms, 72 k-points): from 13 s (bands at 122 k-points) to 33 s (bands at 320 k-points) on 16 vCPUs, summing to 1.9 min.", "BoltzTraP2, band interpolation and Boltzmann transport (16 atoms, 5 bands, 439 irreducible k-points): 25 s on 4 vCPUs (AMD EPYC).", "Together these used 33 vCPU-minutes."]}}